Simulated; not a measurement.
{"step": "Rh(hfac)(CO)2* → Rh(CO)2* + hfac*", "covered_by": "NH*, 10 in the cell, or 5.6 a nm²", "abbreviations": {"hfac": "hexafluoroacetylacetonate, C5HO2F6"}, "face": "Rh(211)", "about": "Part of a network of reactions for the thermal atomic layer deposition of Rh on itself. The slab was cut from the crystal at rev-vdW-DF2's lattice (a = 3.811 Å), and is 8.4 Å thick, with its lowest 50% of atoms held. It has (111) terraces three atoms wide, between (100) steps. In rev-vdW-DF2's tests of this slab with Cl, CO and an adatom, a finer k-mesh than the energies' moved an energy of adsorption by up to 0.02 eV (1.3%), a wider cell (where the site was the same) by 0.006 eV (0.4%), and more held layers by 0.03 eV (1.7%), where the percentages are of those energies' mean size. The clean slab has no moment in rev-vdW-DF2, but r²SCAN+rVV10 has a magnetic state that is 2 meV an atom lower, which isn't used.", "method": "Plane-wave PAW DFT in our DFT code. rev-vdW-DF2 made the structures and vibrations, from starts that learned potentials proposed, and r²SCAN+rVV10, optB88-vdW and RPBE are single points on those structures. optB88-vdW is close kin to rev-vdW-DF2, so their agreement shows little. RPBE has no dispersion, so it binds large fragments too weakly, to the slab and to each other. A star marks what is adsorbed. Energies are electronic, with no zero-point energy unless they say so. PET-MAD ran with D3 dispersion. The slab is Rh120, with its lowest 60 atoms held, in a cell of 1.78 nm² by 27.5 Å, with a dipole correction. Its k-mesh is 2×2 shifted for structures and 2×2 shifted for energies, which are extrapolated from a Gaussian smearing of 0.2 eV. Each energy had a search for lower electronic states. rev-vdW-DF2's also tested for a magnet, and the other methods have spin only where it found one. In a bond or a structure the slab's atoms are marked (s) and the layer's (l), and z is from the slab's highest atom under the layer alone. Atoms count as bonded within 1.22 times the sum of their covalent radii plus 0.1 Å, and hollows of different stacking aren't told apart. Wavenumbers are with the slab held still, so by the reduced mass the stretch of a bond to one of its atoms is too low, by up to about half where that atom is much the lighter. The layer is held still too, so the stretch of a heavy atom's bond to one of its light atoms can be several times too low. The layer's copies are spectators, and whatever the equation names is added to them. Every structure has that same count, which stay whole on the slab but are arranged anew, and its energy is taken against the layer alone, as its own search arranged it, which needn't be the lowest way. What is added can squeeze the spectators into the rest of a small cell, which can cost more than on a wide face at this coverage. Only a metal atom that is added, bare or in a complex, may bond to spectators, and not if one of its ligands is their like. Any other bond to one counts as another species, and so as another step. Whether such a layer would form, or last at a process's temperature, isn't tested here. Each reactant and product is at its lowest found, in a cell of its own with the whole layer. But Rh(hfac)(CO)2* was sought by landing the free molecule, so a lower form may lie behind a barrier. A path may pass through such a form, and the values still count from the given one.", "the_layer_alone_in_rev-vdW-DF2": {"copies_by_their_bonds": {"N to 3 Rh": 6, "N to 4 Rh": 4}}, "search": "The learned potential PET-MAD began 64 scans, tried tops in 96 further arrangements of the spectators, and refined the lowest. DFT tried 3 of its lowest paths, and a lower one may exist. Moves between sites, of the spectators too, are taken to be faster than the step.", "known_errors": ["Against 15 barriers of small molecules on Ru, Rh, Ir and NiAl, derived from measurements (three are those of functionals that match molecular beams, one of them RPBE), the mean absolute error was 0.41 eV (46% of the mean size) in rev-vdW-DF2, 0.50 (55%) in r²SCAN+rVV10, 0.35 (39%) in optB88-vdW and 0.16 (18%) in RPBE. On average rev-vdW-DF2 put the 7 from the gas 0.56 eV (77%) too low, the 5 splittings on the surface 0.29 eV (31%) too low and the 3 recombinations 0.28 eV (22%) too high. In rev-vdW-DF2, 29 differences between them of over 0.2 eV (0.87 on average) were 58% off, and 86% had the right sign. So rev-vdW-DF2 missed our pass mark (0.2 eV and 25%, with differences under 50% off and 85% right in sign). RPBE met it. Trends between faces are barely tested. No measured case had a halogen, a precursor or a large ligand, or was on Mo or a silicide.", "In all 26 whole reactions that were checked against tabulated enthalpies (of metal halides, carbonyls and RuO₄), all four methods put the way from the gaseous precursor to the film too far uphill, by a mean 1.6 to 1.9 eV a molecule (47% to 57% of the mean size). Their spread doesn't show this error, and how it's shared among the steps is unknown.", "That check is of clean faces. Among spectators only two values were checked, water's binding among O on Ru and CO's barrier to burning among O on Rh (with 0.44 of a layer, against the measured 0.5), and the mean absolute error was 0.18 eV (20% of the mean size) in rev-vdW-DF2, 0.33 (37%) in r²SCAN+rVV10, 0.18 (21%) in optB88-vdW and 0.27 (30%) in RPBE. These are too few for a pass.", "A lower arrangement may exist. A fragment that is no step's reactant has seldom had such a start.", "Of 161 random states and tops on covered faces, a search twice as long from another seed found one lower by over 0.1 eV for 29 (18%), by 1.12 eV at most, and only a higher one for 25. It found one for 1 of the 2 that had none.", "In 14 random cases with no spin in the narrower cells, VASP's r²SCAN+rVV10 gave the saddles' heights over their two ends within 0.008 eV of this program's on average (1.0% of their mean size), and 0.04 eV at worst."], "outcome": "The top is a saddle that was converged on DFT's forces, with a negative curvature along its mode. DFT relaxations from its two sides gave the structures before and after it. Those could stop at 0.05 eV/Å, so either may be a shelf and no true minimum.", "top_above_the_reactants_eV": {"covered": {"rev-vdW-DF2": 0.77, "r²SCAN+rVV10": 1.06}, "clean": {"rev-vdW-DF2": 0.55, "r²SCAN+rVV10": 0.56, "optB88-vdW": 0.59, "RPBE": 0.53}}, "top_above_the_free_molecule_eV": {"covered": {"rev-vdW-DF2": -1.83, "r²SCAN+rVV10": -2.29, "optB88-vdW": -1.97, "RPBE": 0.18, "range": "2.47 eV, 158% of their mean size (0.46 eV without RPBE)", "signs": "differ, but only by RPBE's"}, "clean": {"rev-vdW-DF2": -3.49, "r²SCAN+rVV10": -4.24, "optB88-vdW": -3.49, "RPBE": -0.97}}, "entrance": "PET-MAD pressed the molecule through the layer onto the slab and lifted it off in several ways, and DFT relaxed only the highest point of the lowest one or two, with the height of its centre held and springs that keep its bonds from stretching far, which can raise it. A point whose layer then moved by over 0.8 Å is passed over, so the easiest way in may be lower. It lay 3.2 Å from the slab, and at -0.52 eV against the free molecule in rev-vdW-DF2. So no clear barrier over the gas was seen, but the potential may hide one further in.", "rates": {"about": "By transition-state theory, at kT/h over the highest in free energy of the top and the two sides, with no tunnelling, diffusion or count of equivalent paths. Where two fragments meet, a constant is per site, and is to be multiplied by both coverages. The adsorbate's atoms vibrate harmonically on a rigid slab, with imaginary modes and those under 50 cm⁻¹ raised to that, which understates the entropy of what is loosely bound. They leave out the layer's own vibrations and the entropy of its arrangements. The products apart have no energy here, so no rise to them is counted.", "°C": [200, 300, 400], "forward": {"rev-vdW-DF2_zero_point_change_to_the_top_eV": 0.01, "rev-vdW-DF2_prefactor_over_the_top_at_300_°C_per_s": "4.8e+13", "log10_rate_constant_per_s": {"rev-vdW-DF2": [5.3, 6.8, 7.9], "r²SCAN+rVV10": [2.2, 4.3, 5.7], "optB88-vdW": [6.4, 7.7, 8.6], "RPBE": [13.0, 13.1, 13.1], "range": [10.8, 8.8, 7.4], "range_without_RPBE": [4.2, 3.4, 2.9]}}, "from_the_gas": {"about": "Of an ideal gas that is trapped at every collision, and then either leaves or takes this step, on 15 sites a nm². It assumes a free way to where the path begins, which may be a ready hole in the layer, so the real chance may be orders of magnitude lower.", "collisions_per_site_and_s_at_10_Pa": [4200.0, 3800.0, 3500.0], "log10_chance_per_collision_if_the_way_in_is_free": {"rev-vdW-DF2": [0.0, 0.0, 0.0], "r²SCAN+rVV10": [0.0, 0.0, 0.0], "optB88-vdW": [0.0, 0.0, 0.0], "RPBE": [-10.6, -9.8, -9.1], "range": [10.6, 9.8, 9.1], "range_without_RPBE": [0.0, 0.0, 0.0]}}}, "in_rev-vdW-DF2": {"apart": {"Rh(hfac)(CO)2*": "Rh to 5 Rh; C to 1 Rh (×4); O to 1 Rh"}, "along_the_path": {"before": {"eV_against_the_top_on_the_structures_mesh": -0.55, "parting_Rh1–O11_Å": 2.13, "bonded": "Rh to 5 Rh; C to 1 Rh (×2)"}, "top": {"eV_against_the_top_on_the_structures_mesh": 0.0, "parting_Rh1–O11_Å": 2.71, "bonded": "Rh to 5 Rh; C to 1 Rh (×2)"}, "after": {"eV_against_the_top_on_the_structures_mesh": -0.08, "parting_Rh1–O11_Å": 3.73, "bonded": "Rh to 5 Rh; C to 1 Rh (×2); O to 1 Rh"}}, "at_the_top": {"bonds_to_the_slab_Å": {"Rh1–Rh(s)": [2.71, 2.72, 2.73, 2.77, 2.82], "C2–Rh(s)": [2.04], "C4–Rh(s)": [2.0]}, "own_bonds_Å": {"Rh1–C2": 2.0, "C2–O3": 1.18, "Rh1–C4": 1.97, "C4–O5": 1.19, "O6–C7": 1.25, "C7–C8": 1.41, "C8–C10": 1.4, "C10–O11": 1.27, "C10–C12": 1.54, "C12–F13": 1.36, "C12–F14": 1.35, "C12–F15": 1.35, "C7–C16": 1.55, "C16–F17": 1.36, "C16–F18": 1.35, "C16–F19": 1.37}, "bader_charge_e": -1.01, "bader_charges_e": {"Rh1": 0.32, "C2": 0.88, "O3": -1.09, "C4": 0.82, "O5": -1.1, "O6": -1.11, "C7": 0.89, "C8": -0.04, "C10": 0.83, "O11": -1.13, "C12": 1.72, "F13": -0.63, "F14": -0.63, "F15": -0.63, "C16": 1.71, "F17": -0.63, "F18": -0.63, "F19": -0.63}, "work_function_eV": {"the_layer_alone": 3.9, "with_it": 4.99}, "wavenumbers_cm-1": "21i 17 27 33 37 46 58 66 76 78 95 108 119 146 149 175 199 208 227 232 263 300 305 329 344 345 373 389 422 426 442 477 487 499 545 554 632 705 711 748 770 800 917 1036 1049 1062 1112 1124 1145 1200 1262 1443 1506 1584 1754 1820 3150", "to_the_nearest_spectators_Å": ["O11–H(l) 1.83", "F19–H(l) 2.34", "C2–N(l) 2.61"], "structure_Å": "Rh1 0.00 0.00 0.88; C2 -1.54 0.65 1.99; O3 -1.89 0.68 3.11; C4 -0.44 -1.85 1.41; O5 0.06 -2.60 2.18; O6 -1.61 4.11 2.13; C7 -1.55 3.99 3.38; C8 -0.57 3.29 4.12; H9 -0.61 3.34 5.21; C10 0.40 2.48 3.53; O11 0.58 2.25 2.29; C12 1.40 1.75 4.44; F13 2.67 2.17 4.15; F14 1.20 1.94 5.76; F15 1.37 0.41 4.21; C16 -2.69 4.69 4.16; F17 -2.80 5.99 3.77; F18 -2.54 4.67 5.50; F19 -3.88 4.09 3.87; Rh(s) -0.37 1.41 -1.53; Rh(s) 0.20 -1.25 -1.58; Rh(s) 2.04 0.48 -0.84; Rh(s) -2.47 0.93 0.20; Rh(s) -1.88 -1.78 0.03; H(l) 2.10 3.04 1.66; H(l) -4.76 4.63 1.78; N(l) -3.42 -0.73 0.80"}}, "notes": ["Rh(hfac)(CO)2* is bound differently on the clean face (Rh to 5 Rh; C to 1 Rh (×4); O to 1 Rh), so the two faces' values are of unlike states.", "Where a top lies below the reactants or the products, the barrier is only the rise to the higher of those.", "In RPBE the reactant lies above the free molecule at this structure, so barriers and rates from that state mean little there."], "run_times": ["a search for a fragment's layers with the learned potential PET-MAD (200 atoms): 6,459 s on 16 vCPUs (Intel Xeon).", "anneals by molecular dynamics, and relaxations with a learned potential, and not DFT (140 atoms): 82 s on one shared H100.", "relaxations with a learned potential, and not DFT (140 atoms): 1 s on one shared H100.", "rev-vdW-DF2 relaxation of a slab in our DFT code, 4 runs (140 atoms): 157 to 216 s each on 16 vCPUs (AMD EPYC).", "rev-vdW-DF2 single point on a slab in our DFT code, with a search for lower electronic states, 4 runs (140 to 159 atoms): 280 to 1,225 s each on 16 vCPUs (AMD EPYC, Intel Xeon).", "a search for a fragment's poses with the learned potential PET-MAD (139 atoms): 3,197 s on 16 vCPUs (Intel Xeon).", "a search for a step's saddles with the learned potential PET-MAD, 2 runs (139 to 159 atoms): 2,907 to 11,138 s each on 16 vCPUs (Intel Xeon).", "a search for a fragment's poses among spectators with the learned potential PET-MAD (159 atoms): 2,956 s on 16 vCPUs (Intel Xeon).", "rev-vdW-DF2 search for a saddle and its ends in our DFT code, with the learned potential PET-MAD choosing the steps (159 atoms): 12,869 s on 16 vCPUs (Intel Xeon).", "r²SCAN+rVV10 single point on a slab in our DFT code, with a search for lower electronic states, 2 runs (140 to 159 atoms): 403 to 739 s each on 16 vCPUs (Intel Xeon).", "optB88-vdW single point on a slab in our DFT code, with a search for lower electronic states, 2 runs (140 to 159 atoms): 118 to 289 s each on 16 vCPUs (AMD EPYC, Intel Xeon).", "RPBE single point on a slab in our DFT code, with a search for lower electronic states, 2 runs (140 to 159 atoms): 126 to 129 s each on 16 vCPUs (Intel Xeon).", "rev-vdW-DF2 force constants of an adsorbate by finite differences in our DFT code, 4 runs (159 atoms): 1,659 to 5,433 s each on 16 vCPUs (AMD EPYC, Intel Xeon)."]}